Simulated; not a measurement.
{"formula": "AuTiF6", "space_group": "C2/m", "property": "magnetic ground state among collinear orders", "method": {"name": "r²SCAN+U+rVV10 (U = 1.4 eV on Ti)", "program": "dft", "known_error": "On oxides and halides with a U in our tests, it told rightly whether a magnet has a net moment or is an antiferromagnet in 158 of 184, missed measured ordered moments by 0.3 μB on average, and gave an order to 10 of 11 that really have none. Its competing phases and elements may have used any of our builds. Put on one zero, their energies agreed within 0.13 meV per atom in nine of ten, but about one magnetic run in fifty ended in another state."}, "notes": ["The moments are spins alone, and a site's is that within a sphere whose radius is about 0.4 of its atom's shortest bond.", "A label such as F2 counts that element's sites, in the structure's order.", "The values with spin–orbit coupling rest on a further run, with no atom moved and the spins started along c. All the others leave it out.", "With spin–orbit coupling a gap in r²SCAN+U+rVV10 is usually too narrow, so it needn't be nearer the real one than the gap without."], "caution": "Some of these results are doubtful; see the notes after them.", "structure": {"cell": {"a": 8.039, "b": 5.709, "c": 5.096, "beta": 112.02}, "sites": [["Au", "2a", 0, 0, 0], ["Ti", "2d", 0, 0.5, 0.5], ["F", "4i", 0.279, 0, 0.5198], ["F", "8j", 0.0809, 0.2662, 0.7878]], "relaxed_in": "r²SCAN+U+rVV10 (U = 1.4 eV on Ti)", "starting_structure": "a calculated one from the Alexandria database"}, "values": {"magnetic_order": "antiferromagnetic", "kind_of_order_is_decided_in_this_method": true, "net_moment_μB_per_formula_unit": 0.0, "site_moments_μB": {"Au": [0.61, -0.61], "F2": [0.07, -0.07]}, "with_spin_orbit": {"sizes_of_spin_moments_μB": {"Au": 0.57}}, "without_it_on_the_same_k_points": {"sizes_of_spin_moments_μB": {"Au": 0.61}}, "list_of_orders": [{"order": "the ground state's order (spins opposed in none of the Au–Au pairs at 4.93 Å and all at 5.10 Å)", "energy_meV_per_magnetic_atom": -8.3}, {"order": "spins opposed in all of the Au–Au pairs at 4.93 Å and all at 5.10 Å", "energy_meV_per_magnetic_atom": -8.2}, {"order": "spins opposed in half of the Au–Au pairs at 4.93 Å and none at 5.10 Å", "energy_meV_per_magnetic_atom": -7.4}, {"order": "spins opposed in half of the Au–Au pairs at 4.93 Å and all at 5.10 Å", "energy_meV_per_magnetic_atom": -0.4}, {"order": "parallel spins", "energy_meV_per_magnetic_atom": 0}]}, "ground_state": {"method": "r²SCAN+U+rVV10", "program": "dft", "energy_above_hull_meV_per_atom": 54}, "notes_on_the_results": {"notes": ["By their coarse meshes of k-points, the list's energies can be several meV off.", "In a separate calculation of its elastic constants at 0 K, a strain lowered the structure's energy, so it came out mechanically unstable. These values are for it undistorted.", "Spins are parallel out to 4.93 Å, and opposed in all of the Au–Au pairs at 5.10 Å and in none at 5.71 Å. The spins form alternating (001) layers, 4.7 Å apart.", "This is the lowest state found from seven collinear starts. The list's distances and energies, per Au, are from rougher runs with fewer k-points, on the structure relaxed from parallel spins. With the two compared states relaxed and with the full k-points, this state lies 8.4 meV per Au below parallel spins. The list leaves out further states, from 0.0 up.", "The crystal has moments on Au, which has no U, and in our tests on such compounds the gap in r²SCAN+U+rVV10 was typically a third of HSE06's."]}}